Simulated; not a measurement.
{"formula": "AgSCN", "space_group": "C2/c", "property": "Seebeck coefficient against doping and temperature", "of": {"carriers": "holes"}, "method": {"name": "Boltzmann equation at a constant relaxation time, on r²SCAN's bands with spin–orbit coupling", "program": "The DFT code and BoltzTraP2 26.3.1", "known_error": "In our only tests with gaps over 1 eV in r²SCAN, on three oxides and TiCoSb, whose gaps reach 2.2 eV, it fell short of all 14 measured coefficients, typically by a third. Our checks add no k-points between the lines that a note describes, so a value can occasionally be off by several times what they show, above all where many bands cross near an edge, as in a supercell."}, "notes": ["Each mass is that of one parabolic band with as many holes and the same conductivity or Seebeck coefficient.", "The values without an axis are for grains of all orientations side by side. In so low a symmetry the axes are the conductivity's principal ones, which are found anew at each doping and temperature.", "While one sign of carrier conducts, the coefficient depends on how the relaxation time changes with energy, and not on its length. The second set of values has scattering in proportion to the density of states, which in doped crystals missed measurements by more, nearly always falling short, and sometimes had the wrong sign.", "The highest power factor is sought among the dopings of 10¹⁷ to 10²¹ per cm³ that give the coefficient the carriers' own sign, and leave the Fermi level within 0.5 eV of the gap.", "Doping only moves the Fermi level in the static crystal's bands, which is crude at 10²¹ per cm³. Phonon drag and polarons are left out, and whether the crystal can be so doped or so heated isn't calculated.", "The remaining notes are on the crystal's structure and ground state.", "r²SCAN puts Cu's and Ag's filled d levels too high, so such a compound's gap is typically 0.6 to 1.1 eV too narrow, and can close."], "values": {"net_doping_per_cm3": [1e+18, 1e+19, 1e+20, 1e+21], "seebeck_coefficient_microvolt_per_K": {"300 K": [575, 377, 186, 55], "600 K": [662, 464, 269, 104], "900 K": [714, 515, 319, 137]}, "seebeck_coefficient_with_scattering_by_density_of_states_microvolt_per_K": {"300 K": [539, 342, 150, 14], "600 K": [611, 413, 217, 48], "900 K": [658, 459, 262, 82]}, "seebeck_coefficient_by_axis_microvolt_per_K": {"best conducting": {"300 K": [566, 368, 176, 43], "600 K": [646, 448, 253, 87], "900 K": [696, 498, 302, 122]}, "second": {"300 K": [577, 380, 190, 58], "600 K": [667, 469, 275, 112], "900 K": [721, 523, 327, 149]}, "third": {"300 K": [607, 409, 215, 74], "600 K": [698, 500, 303, 119], "900 K": [738, 540, 342, 144]}}, "conductivity_over_relaxation_time_1e18_per_ohm_m_s": {"300 K": [0.02, 0.2, 1.9, 16], "600 K": [0.017, 0.17, 1.7, 14], "900 K": [0.015, 0.15, 1.5, 12]}, "conductivity_over_relaxation_time_by_axis_1e18_per_ohm_m_s": {"best conducting": {"300 K": [0.032, 0.31, 3.0, 20], "600 K": [0.025, 0.25, 2.4, 17], "900 K": [0.02, 0.2, 1.9, 15]}, "second": {"300 K": [0.02, 0.2, 2.0, 18], "600 K": [0.018, 0.18, 1.8, 16], "900 K": [0.016, 0.16, 1.6, 14]}, "third": {"300 K": [0.0077, 0.077, 0.82, 9.6], "600 K": [0.0089, 0.09, 0.91, 9.2], "900 K": [0.0089, 0.089, 0.89, 8.2]}}, "fermi_level_below_the_valence_band_top_eV": {"300 K": [-0.11, -0.05, 0.02, 0.17], "600 K": [-0.28, -0.16, -0.03, 0.15], "900 K": [-0.47, -0.29, -0.11, 0.12]}, "conductivity_mass_in_electron_masses": {"300 K": [1.4, 1.4, 1.5, 1.8], "600 K": [1.6, 1.6, 1.6, 2.0], "900 K": [1.9, 1.9, 1.9, 2.3]}, "seebeck_mass_in_electron_masses": {"300 K": [1.9, 1.9, 1.8, 1.9], "600 K": [1.8, 1.8, 1.8, 1.9], "900 K": [1.8, 1.8, 1.8, 1.8]}, "highest_power_factor_over_relaxation_time_1e10_W_per_m_K2_s": {"300 K": 7.0, "600 K": 17, "900 K": 24}, "doping_at_that_power_factor_per_cm3": {"300 K": 2e+20, "600 K": 5e+20, "900 K": 7e+20}, "seebeck_coefficient_at_that_power_factor_microvolt_per_K": {"300 K": 149, "600 K": 152, "900 K": 168}, "gap_of_these_bands_eV": 2.68}, "structure": {"cell": {"a": 8.723, "b": 8.075, "c": 8.14, "beta": 94.03}, "sites": [["Ag", "8f", 0.0957, 0.1427, 0.0996], ["C", "8f", 0.1425, 0.3934, 0.6106], ["N", "8f", 0.0572, 0.2977, 0.548], ["S", "8f", 0.2392, 0.0311, 0.802]], "relaxed_in": "r²SCAN", "starting_structure": "a measured one from the Crystallography Open Database"}, "ground_state": {"method": "r²SCAN", "program": "dft", "energy_above_hull_meV_per_atom": 268, "magnetic_order": "none"}, "notes_on_the_results": {"notes": ["The bands have a gap of 2.68 eV, against a gap of 2.69 eV without spin–orbit coupling.", "Within 0.3 eV of their top, the valence bands have maxima at the zone-boundary point k = (1, 0, 0) (one valley). Here k is in the reciprocal axes of the conventional cell. Valleys with a barrier of under 15 meV between them count as one. Where two bands cross, the interpolation can make the crossing look like a valley.", "The sums count the calculated bands' states within 1.2 eV of the band edges, with BoltzTraP2's limit on the Fermi function's argument (fd._FD_XMAX) set to 60. For the second set, our script finds the mean squared velocity at each energy in bins of 0.005 meV, on up to eight randomly shifted k-meshes.", "BoltzTraP2 interpolated the bands from 723 k-points that symmetry leaves distinct, and misses further points near the edges by about 1 meV. The crystal's lattice planes lie up to 8.1 Å apart, so each k-point near a band edge was put on a line of 12 across the zone, at right angles to those planes. As a check, the sums were repeated with lines of half as many, and with a Fourier series that is smoother from one line to the next, each time with other random shifts. That changes the given tables of Seebeck coefficients and conductivities by 4% or less, with a coefficient's size taken as at least 86 μV/K and at most 500."]}, "run_times": {"this_property": ["r²SCAN+SOC single point with band energies, 3 runs (16 atoms, 32 k-points): from 13 s (bands at 21 k-points) to 60 s (bands at 206 k-points) on 16 vCPUs (AMD EPYC), summing to 91 s.", "r²SCAN+SOC single point with band energies, 2 runs (16 atoms, 32 k-points, bands at 249 k-points): 64 s to 2.3 min each on 16 vCPUs (Intel Xeon).", "BoltzTraP2, band interpolation and Boltzmann transport, 3 runs (16 atoms, 10 bands): from 16 s (411 irreducible k-points) to 20 s (723 irreducible k-points) on 4 vCPUs (AMD EPYC), summing to 54 s.", "BoltzTraP2, band interpolation and search for valleys (16 atoms, 10 bands, 231 irreducible k-points): 3 s on 4 vCPUs (Intel Xeon).", "Together these used 82 vCPU-minutes."]}}